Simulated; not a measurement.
{"formula": "Ba3Sc2F12", "space_group": "P4/mbm", "property": "shifts of the vibrations at Γ with pressure", "method": {"name": "harmonic modes at Γ, from force constants by perturbation theory in r²SCAN, in cells with 2% less and more volume, with the shape and atoms relaxed", "program": "The DFT code, with our own scripts for the modes and their slopes", "known_error": "In our tests on 14 insulators without moments, half of 62 measured slopes, all under 10 cm⁻¹ per GPa, were met within 0.4, and nine in ten within 1.1."}, "notes": ["A Grüneisen parameter is −d ln ν/d ln V, and a slope is that times the frequency over the bulk modulus, both at zero pressure and 0 K.", "Under 50 cm⁻¹ neither a Grüneisen parameter nor a slope counts as a value, since a small error in the forces can change them much.", "In our tests, two codes' Grüneisen parameters differed by up to 0.15 for lines above 170 cm⁻¹, and mostly by up to 0.4 for those from 90 to 150, and none under 90 was compared. For a line near 90 cm⁻¹ that pressure softens fast, they were −5.9 and −4.4.", "Polar modes are taken at their transverse frequencies.", "The remaining notes are on the crystal's structure and ground state.", "The gap of a halide in r²SCAN is typically 25 to 35% too narrow, by our tests."], "values": {"highest_mode_slope_cm-1_per_GPa": 2.4, "highest_mode_gruneisen_parameter": 0.32, "least_gruneisen_parameter_of_modes_from_50_cm-1": 0.17, "modes": [{"frequency_cm-1": 47, "symmetry": "B1g", "allowed_in": "Raman", "gruneisen_parameter": null, "slope_cm-1_per_GPa": null, "kinetic_energy_and_motion": "F 53%, Ba 43%"}, {"frequency_cm-1": 63, "symmetry": "Eu", "allowed_in": "infrared", "gruneisen_parameter": 0.7, "slope_cm-1_per_GPa": 0.7, "kinetic_energy_and_motion": "Ba 57%, F 29%"}, {"frequency_cm-1": 70, "symmetry": "A1u", "allowed_in": "neither Raman nor infrared", "gruneisen_parameter": 0.8, "slope_cm-1_per_GPa": 0.8, "kinetic_energy_and_motion": "Ba 77%, F 23%"}, {"frequency_cm-1": 76, "symmetry": "A1g", "allowed_in": "Raman", "gruneisen_parameter": 2.6, "slope_cm-1_per_GPa": 2.9, "kinetic_energy_and_motion": "Ba 93%"}, {"frequency_cm-1": 82, "symmetry": "Eu", "allowed_in": "infrared", "gruneisen_parameter": 2.3, "slope_cm-1_per_GPa": 2.8, "kinetic_energy_and_motion": "Ba 87%"}, {"frequency_cm-1": 84, "symmetry": "Eg", "allowed_in": "Raman", "gruneisen_parameter": 2.7, "slope_cm-1_per_GPa": 3.4, "kinetic_energy_and_motion": "Ba 82%"}, {"frequency_cm-1": 87, "symmetry": "A2u", "allowed_in": "infrared", "gruneisen_parameter": 0.8, "slope_cm-1_per_GPa": 1.0, "kinetic_energy_and_motion": "Ba 80%"}, {"frequency_cm-1": 90, "symmetry": "B1u", "allowed_in": "neither Raman nor infrared", "gruneisen_parameter": 3.7, "slope_cm-1_per_GPa": 5.0, "kinetic_energy_and_motion": "Ba 90%"}, {"frequency_cm-1": 98, "symmetry": "A2g", "allowed_in": "neither Raman nor infrared", "gruneisen_parameter": 2.1, "slope_cm-1_per_GPa": 3.1, "kinetic_energy_and_motion": "Ba 93%"}, {"frequency_cm-1": 104, "symmetry": "Eu", "allowed_in": "infrared", "gruneisen_parameter": 2.2, "slope_cm-1_per_GPa": 3.4, "kinetic_energy_and_motion": "Ba 48%, F 48%"}, {"frequency_cm-1": 108, "symmetry": "B1g", "allowed_in": "Raman", "gruneisen_parameter": 3.8, "slope_cm-1_per_GPa": 6.0, "kinetic_energy_and_motion": "Ba 57%, F 42%"}, {"frequency_cm-1": 113, "symmetry": "B2g", "allowed_in": "Raman", "gruneisen_parameter": 2.4, "slope_cm-1_per_GPa": 4.0, "kinetic_energy_and_motion": "Ba 98%"}, {"frequency_cm-1": 114, "symmetry": "Eu", "allowed_in": "infrared", "gruneisen_parameter": 2.7, "slope_cm-1_per_GPa": 4.5, "kinetic_energy_and_motion": "Ba 68%, F 21%"}, {"frequency_cm-1": 116, "symmetry": "B1u", "allowed_in": "neither Raman nor infrared", "gruneisen_parameter": 2.0, "slope_cm-1_per_GPa": 3.5, "kinetic_energy_and_motion": "F 67%, Sc 25%; shifts Sc₂F₁₂ groups"}, {"frequency_cm-1": 124, "symmetry": "A2g", "allowed_in": "neither Raman nor infrared", "gruneisen_parameter": 1.1, "slope_cm-1_per_GPa": 2.0, "kinetic_energy_and_motion": "F 73%, Sc 23%; turns Sc₂F₁₂ groups"}, {"frequency_cm-1": 126, "symmetry": "Eg", "allowed_in": "Raman", "gruneisen_parameter": 3.8, "slope_cm-1_per_GPa": 7.0, "kinetic_energy_and_motion": "F 71%, Sc 16%; turns Sc₂F₁₂ groups"}, {"frequency_cm-1": 128, "symmetry": "A2u", "allowed_in": "infrared", "gruneisen_parameter": 3.2, "slope_cm-1_per_GPa": 6.2, "kinetic_energy_and_motion": "Ba 48%, F 43%"}, {"frequency_cm-1": 133, "symmetry": "B1u", "allowed_in": "neither Raman nor infrared", "gruneisen_parameter": 4.5, "slope_cm-1_per_GPa": 9.0, "kinetic_energy_and_motion": "F 98%; bends Sc₂F₁₂ groups"}, {"frequency_cm-1": 139, "symmetry": "Eg", "allowed_in": "Raman", "gruneisen_parameter": 3.5, "slope_cm-1_per_GPa": 7.2, "kinetic_energy_and_motion": "F 94%; bends Sc₂F₁₂ groups"}, {"frequency_cm-1": 154, "symmetry": "Eg", "allowed_in": "Raman", "gruneisen_parameter": 3.2, "slope_cm-1_per_GPa": 7.3, "kinetic_energy_and_motion": "F 96%; bends Sc₂F₁₂ groups"}, {"frequency_cm-1": 154, "symmetry": "Eu", "allowed_in": "infrared", "gruneisen_parameter": 2.0, "slope_cm-1_per_GPa": 4.6, "kinetic_energy_and_motion": "F 51%, Ba 34%"}, {"frequency_cm-1": 160, "symmetry": "B2u", "allowed_in": "neither Raman nor infrared", "gruneisen_parameter": 2.8, "slope_cm-1_per_GPa": 6.6, "kinetic_energy_and_motion": "F 100%; bends Sc₂F₁₂ groups"}, {"frequency_cm-1": 161, "symmetry": "Eu", "allowed_in": "infrared", "gruneisen_parameter": 2.3, "slope_cm-1_per_GPa": 5.6, "kinetic_energy_and_motion": "F 58%, Ba 31%"}, {"frequency_cm-1": 164, "symmetry": "A1u", "allowed_in": "neither Raman nor infrared", "gruneisen_parameter": 2.8, "slope_cm-1_per_GPa": 6.8, "kinetic_energy_and_motion": "F 82%, Ba 18%; bends Sc₂F₁₂ groups"}, {"frequency_cm-1": 170, "symmetry": "A1g", "allowed_in": "Raman", "gruneisen_parameter": 2.23, "slope_cm-1_per_GPa": 5.6, "kinetic_energy_and_motion": "F 86%; bends Sc₂F₁₂ groups"}, {"frequency_cm-1": 174, "symmetry": "A2u", "allowed_in": "infrared", "gruneisen_parameter": 3.27, "slope_cm-1_per_GPa": 8.4, "kinetic_energy_and_motion": "F 99%; bends Sc₂F₁₂ groups"}, {"frequency_cm-1": 176, "symmetry": "Eg", "allowed_in": "Raman", "gruneisen_parameter": 2.56, "slope_cm-1_per_GPa": 6.7, "kinetic_energy_and_motion": "F 99%; turns Sc₂F₁₂ groups"}, {"frequency_cm-1": 188, "symmetry": "B1u", "allowed_in": "neither Raman nor infrared", "gruneisen_parameter": 2.11, "slope_cm-1_per_GPa": 5.9, "kinetic_energy_and_motion": "F 100%"}, {"frequency_cm-1": 196, "symmetry": "A2u", "allowed_in": "infrared", "gruneisen_parameter": 2.18, "slope_cm-1_per_GPa": 6.4, "kinetic_energy_and_motion": "F 89%"}, {"frequency_cm-1": 197, "symmetry": "B1g", "allowed_in": "Raman", "gruneisen_parameter": 0.48, "slope_cm-1_per_GPa": 1.4, "kinetic_energy_and_motion": "F 65%, Sc 35%; bends Sc₂F₁₂ groups"}, {"frequency_cm-1": 214, "symmetry": "B2g", "allowed_in": "Raman", "gruneisen_parameter": 1.26, "slope_cm-1_per_GPa": 4.0, "kinetic_energy_and_motion": "F 58%, Sc 41%; bends Sc₂F₁₂ groups"}, {"frequency_cm-1": 218, "symmetry": "A2g", "allowed_in": "neither Raman nor infrared", "gruneisen_parameter": 1.2, "slope_cm-1_per_GPa": 3.9, "kinetic_energy_and_motion": "F 97%; bends Sc₂F₁₂ groups"}, {"frequency_cm-1": 228, "symmetry": "Eg", "allowed_in": "Raman", "gruneisen_parameter": 2.02, "slope_cm-1_per_GPa": 6.9, "kinetic_energy_and_motion": "F 97%; bends Sc₂F₁₂ groups"}, {"frequency_cm-1": 231, "symmetry": "A2g", "allowed_in": "neither Raman nor infrared", "gruneisen_parameter": 0.87, "slope_cm-1_per_GPa": 3.0, "kinetic_energy_and_motion": "F 74%, Sc 26%; bends Sc₂F₁₂ groups"}, {"frequency_cm-1": 237, "symmetry": "Eu", "allowed_in": "infrared", "gruneisen_parameter": 1.4, "slope_cm-1_per_GPa": 4.9, "kinetic_energy_and_motion": "F 90%; bends Sc₂F₁₂ groups"}, {"frequency_cm-1": 244, "symmetry": "A1u", "allowed_in": "neither Raman nor infrared", "gruneisen_parameter": 1.46, "slope_cm-1_per_GPa": 5.3, "kinetic_energy_and_motion": "F 95%; bends Sc₂F₁₂ groups"}, {"frequency_cm-1": 249, "symmetry": "B2u", "allowed_in": "neither Raman nor infrared", "gruneisen_parameter": 1.37, "slope_cm-1_per_GPa": 5.1, "kinetic_energy_and_motion": "F 100%; bends Sc₂F₁₂ groups"}, {"frequency_cm-1": 253, "symmetry": "Eu", "allowed_in": "infrared", "gruneisen_parameter": 0.31, "slope_cm-1_per_GPa": 1.2, "kinetic_energy_and_motion": "F 80%, Sc 18%; bends Sc₂F₁₂ groups"}, {"frequency_cm-1": 264, "symmetry": "B1g", "allowed_in": "Raman", "gruneisen_parameter": 1.18, "slope_cm-1_per_GPa": 4.6, "kinetic_energy_and_motion": "F 94%; bends Sc₂F₁₂ groups"}, {"frequency_cm-1": 272, "symmetry": "Eg", "allowed_in": "Raman", "gruneisen_parameter": 1.15, "slope_cm-1_per_GPa": 4.7, "kinetic_energy_and_motion": "F 98%; bends Sc₂F₁₂ groups"}, {"frequency_cm-1": 282, "symmetry": "B1u", "allowed_in": "neither Raman nor infrared", "gruneisen_parameter": 1.2, "slope_cm-1_per_GPa": 5.0, "kinetic_energy_and_motion": "F 100%; bends Sc₂F₁₂ groups"}, {"frequency_cm-1": 286, "symmetry": "A2u", "allowed_in": "infrared", "gruneisen_parameter": 1.19, "slope_cm-1_per_GPa": 5.1, "kinetic_energy_and_motion": "F 99%; bends Sc₂F₁₂ groups"}, {"frequency_cm-1": 287, "symmetry": "Eu", "allowed_in": "infrared", "gruneisen_parameter": 1.12, "slope_cm-1_per_GPa": 4.8, "kinetic_energy_and_motion": "F 84%; bends Sc₂F₁₂ groups"}, {"frequency_cm-1": 290, "symmetry": "B2g", "allowed_in": "Raman", "gruneisen_parameter": 0.74, "slope_cm-1_per_GPa": 3.2, "kinetic_energy_and_motion": "F 98%; bends Sc₂F₁₂ groups"}, {"frequency_cm-1": 303, "symmetry": "Eg", "allowed_in": "Raman", "gruneisen_parameter": 0.76, "slope_cm-1_per_GPa": 3.4, "kinetic_energy_and_motion": "F 83%, Sc 16%; bends Sc₂F₁₂ groups"}, {"frequency_cm-1": 303, "symmetry": "A1g", "allowed_in": "Raman", "gruneisen_parameter": 0.55, "slope_cm-1_per_GPa": 2.5, "kinetic_energy_and_motion": "Sc 53%, F 46%; bends Sc₂F₁₂ groups"}, {"frequency_cm-1": 308, "symmetry": "B2g", "allowed_in": "Raman", "gruneisen_parameter": 0.93, "slope_cm-1_per_GPa": 4.2, "kinetic_energy_and_motion": "F 100%; bends Sc₂F₁₂ groups"}, {"frequency_cm-1": 311, "symmetry": "Eu", "allowed_in": "infrared", "gruneisen_parameter": 0.76, "slope_cm-1_per_GPa": 3.5, "kinetic_energy_and_motion": "F 80%, Sc 19%; bends Sc₂F₁₂ groups"}, {"frequency_cm-1": 312, "symmetry": "A2u", "allowed_in": "infrared", "gruneisen_parameter": 0.86, "slope_cm-1_per_GPa": 4.0, "kinetic_energy_and_motion": "F 90%; bends Sc₂F₁₂ groups"}, {"frequency_cm-1": 312, "symmetry": "B1g", "allowed_in": "Raman", "gruneisen_parameter": 0.7, "slope_cm-1_per_GPa": 3.2, "kinetic_energy_and_motion": "F 87%; bends Sc₂F₁₂ groups"}, {"frequency_cm-1": 317, "symmetry": "B2u", "allowed_in": "neither Raman nor infrared", "gruneisen_parameter": 0.92, "slope_cm-1_per_GPa": 4.3, "kinetic_energy_and_motion": "F 100%; stretches Sc–F antisymmetrically"}, {"frequency_cm-1": 320, "symmetry": "B1u", "allowed_in": "neither Raman nor infrared", "gruneisen_parameter": 0.85, "slope_cm-1_per_GPa": 4.1, "kinetic_energy_and_motion": "F 92%; bends Sc₂F₁₂ groups"}, {"frequency_cm-1": 322, "symmetry": "Eu", "allowed_in": "infrared", "gruneisen_parameter": 0.63, "slope_cm-1_per_GPa": 3.0, "kinetic_energy_and_motion": "F 88%; bends Sc₂F₁₂ groups"}, {"frequency_cm-1": 331, "symmetry": "A1g", "allowed_in": "Raman", "gruneisen_parameter": 0.17, "slope_cm-1_per_GPa": 0.8, "kinetic_energy_and_motion": "F 93%; stretches Sc–F antisymmetrically"}, {"frequency_cm-1": 332, "symmetry": "Eg", "allowed_in": "Raman", "gruneisen_parameter": 0.94, "slope_cm-1_per_GPa": 4.6, "kinetic_energy_and_motion": "F 99%; stretches Sc–F antisymmetrically"}, {"frequency_cm-1": 333, "symmetry": "A1u", "allowed_in": "neither Raman nor infrared", "gruneisen_parameter": 0.91, "slope_cm-1_per_GPa": 4.5, "kinetic_energy_and_motion": "F 100%; stretches Sc–F antisymmetrically"}, {"frequency_cm-1": 338, "symmetry": "Eu", "allowed_in": "infrared", "gruneisen_parameter": 0.61, "slope_cm-1_per_GPa": 3.0, "kinetic_energy_and_motion": "F 96%"}, {"frequency_cm-1": 350, "symmetry": "A1g", "allowed_in": "Raman", "gruneisen_parameter": 0.68, "slope_cm-1_per_GPa": 3.5, "kinetic_energy_and_motion": "F 97%; bends Sc₂F₁₂ groups"}, {"frequency_cm-1": 352, "symmetry": "A2g", "allowed_in": "neither Raman nor infrared", "gruneisen_parameter": 0.89, "slope_cm-1_per_GPa": 4.7, "kinetic_energy_and_motion": "F 99%; bends Sc₂F₁₂ groups"}, {"frequency_cm-1": 356, "symmetry": "Eg", "allowed_in": "Raman", "gruneisen_parameter": 0.95, "slope_cm-1_per_GPa": 5.0, "kinetic_energy_and_motion": "F 89%; stretches Sc–F antisymmetrically"}, {"frequency_cm-1": 370, "symmetry": "B2g", "allowed_in": "Raman", "gruneisen_parameter": 0.36, "slope_cm-1_per_GPa": 2.0, "kinetic_energy_and_motion": "F 89%"}, {"frequency_cm-1": 396, "symmetry": "Eu", "allowed_in": "infrared", "gruneisen_parameter": 0.97, "slope_cm-1_per_GPa": 5.7, "kinetic_energy_and_motion": "F 78%, Sc 21%; stretches Sc–F"}, {"frequency_cm-1": 407, "symmetry": "Eg", "allowed_in": "Raman", "gruneisen_parameter": 1.21, "slope_cm-1_per_GPa": 7.3, "kinetic_energy_and_motion": "F 60%, Sc 40%; stretches Sc–F antisymmetrically"}, {"frequency_cm-1": 409, "symmetry": "B1u", "allowed_in": "neither Raman nor infrared", "gruneisen_parameter": 1.0, "slope_cm-1_per_GPa": 6.1, "kinetic_energy_and_motion": "Sc 64%, F 36%; stretches Sc–F antisymmetrically"}, {"frequency_cm-1": 417, "symmetry": "A1g", "allowed_in": "Raman", "gruneisen_parameter": 0.7, "slope_cm-1_per_GPa": 4.3, "kinetic_energy_and_motion": "F 89%; stretches Sc–F symmetrically"}, {"frequency_cm-1": 419, "symmetry": "B1g", "allowed_in": "Raman", "gruneisen_parameter": 0.97, "slope_cm-1_per_GPa": 6.0, "kinetic_energy_and_motion": "F 59%, Sc 41%; stretches Sc–F antisymmetrically"}, {"frequency_cm-1": 423, "symmetry": "A2u", "allowed_in": "infrared", "gruneisen_parameter": 0.96, "slope_cm-1_per_GPa": 6.0, "kinetic_energy_and_motion": "Sc 63%, F 36%; stretches Sc–F antisymmetrically"}, {"frequency_cm-1": 427, "symmetry": "B2g", "allowed_in": "Raman", "gruneisen_parameter": 0.67, "slope_cm-1_per_GPa": 4.2, "kinetic_energy_and_motion": "F 85%; stretches Sc–F symmetrically"}, {"frequency_cm-1": 463, "symmetry": "Eu", "allowed_in": "infrared", "gruneisen_parameter": 0.68, "slope_cm-1_per_GPa": 4.7, "kinetic_energy_and_motion": "F 55%, Sc 43%; stretches Sc–F antisymmetrically"}, {"frequency_cm-1": 476, "symmetry": "Eu", "allowed_in": "infrared", "gruneisen_parameter": 0.68, "slope_cm-1_per_GPa": 4.8, "kinetic_energy_and_motion": "F 98%; stretches Sc–F"}, {"frequency_cm-1": 478, "symmetry": "A1g", "allowed_in": "Raman", "gruneisen_parameter": 0.53, "slope_cm-1_per_GPa": 3.7, "kinetic_energy_and_motion": "F 85%, Sc 15%; stretches Sc–F symmetrically"}, {"frequency_cm-1": 484, "symmetry": "A2g", "allowed_in": "neither Raman nor infrared", "gruneisen_parameter": 0.73, "slope_cm-1_per_GPa": 5.2, "kinetic_energy_and_motion": "F 55%, Sc 44%; stretches Sc–F antisymmetrically"}, {"frequency_cm-1": 507, "symmetry": "B2g", "allowed_in": "Raman", "gruneisen_parameter": 0.32, "slope_cm-1_per_GPa": 2.4, "kinetic_energy_and_motion": "F 67%, Sc 32%; stretches Sc–F symmetrically"}], "bulk_modulus_GPa": 67, "percent_change_of_axes_for_1_percent_of_volume": {"a": 0.35, "c": 0.3}}, "structure": {"cell": {"a": 9.49, "c": 5.575}, "sites": [["Ba", "2a", 0, 0, 0], ["Ba", "4h", 0.1792, 0.6792, 0.5], ["Sc", "4g", 0.3681, 0.8681, 0], ["F", "4f", 0, 0.5, 0.2177], ["F", "4g", 0.2124, 0.7124, 0], ["F", "16l", 0.0567, 0.2298, 0.2527]], "relaxed_in": "r²SCAN", "starting_structure": "a calculated one from the Materials Cloud three-dimensional crystals database, as copied in the data set Massive Atomic Diversity"}, "ground_state": {"method": "r²SCAN", "program": "dft", "energy_above_hull_meV_per_atom": 0, "magnetic_order": "none"}, "notes_on_the_results": {"notes": ["A separate calculation of its harmonic spectrum, by frozen waves, found no imaginary mode at its own wavevectors."]}, "run_times": {"this_property": ["r²SCAN relaxation in a fixed cell, 5 runs (34 atoms, 72 k-points): from 9 s (1 step) to 27 s (4 steps) on 16 vCPUs (AMD EPYC), summing to 96 s.", "r²SCAN DFPT Γ-point phonons with their ground state, 3 runs (34 atoms, 16 k-points): 46 to 50 s each on 16 vCPUs (AMD EPYC), summing to 2.4 min.", "Together these used 63 vCPU-minutes."]}}